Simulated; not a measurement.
{"formula": "MoSeS", "space_group": "R3m", "property": "point defect", "of": {"defect": "Cr on Mo's site"}, "method": {"name": "HSE06 supercell at one k-point, with the atoms held where r²SCAN+rVV10 left them after a search in PBEsol, and corrected for its size", "program": "VASP 6.6.1, with our DFT code for the band gap and the permittivities, and pydefect 0.10.1 for the correction", "known_error": "Twelve levels of V to Ni in five semiconductors, none an oxide or halide, lay 0.2 eV too near the valence band on average and up to 0.75."}, "notes": ["Charges from +2 to −4 were calculated, in a supercell of 48 atoms whose images lie 9.8 Å apart. There, at one mean-value k-point, away from Γ, VASP relaxed 33 defect structures with PBEsol, and then, with r²SCAN+rVV10, the best at each charge that the defect held. A relaxation stops, often at its first step in the second functional, once it is predicted to gain under 4 meV more in the first or 8 meV in the second, and that gain is counted. One that runs out of steps may have up to 50 meV left. The size correction (after Kumagai and Oba) uses a static permittivity of 6.6 to 16.0 by axis.", "Only the nearest neighbours are listed, so longer bonds may be left out."], "caution": "Some of these results are doubtful; see the notes after them.", "structure": {"cell": {"a": 3.241, "c": 19.07}, "sites": [["Mo", "3a", 0, 0, 0], ["Se", "3a", 0, 0, 0.2447], ["S", "3a", 0, 0, 0.4131]], "relaxed_in": "r²SCAN+rVV10", "starting_structure": "a calculated one from the Open Quantum Materials Database"}, "values": {"host_band_gap_eV": 1.38}, "ground_state": {"method": "r²SCAN+rVV10", "program": "our DFT code", "energy_above_hull_meV_per_atom": 7, "magnetic_order": "none"}, "notes_on_the_results": {"notes": ["VASP then ran HSE06 on four of the defect's structures and on the perfect cell, with the atoms held. Those are the states that were stable in r²SCAN or might become so, and the hybrid hasn't tested any other charge. The valence-band top is the perfect cell's highest level, moved by r²SCAN's step from its k-point to the true top, and the gap of 1.4 eV is HSE06's by our DFT code.", "As the Fermi level rises through the gap, the defect's charge seems to go from 0 to −1, then −2. (0/−1) isn't settled, and came out 0.30 eV above the valence-band top and 1.08 eV below the conduction-band bottom. (−1/−2) isn't settled, and came out 1.23 eV above the valence-band top and 0.15 eV below the conduction-band bottom. No positive state was found to be stable in the gap.", "Counting from the valence-band top, the study from r²SCAN+rVV10's energies, in the same gap, has (0/−1) at 0.81 eV; (−1/−2) at 1.30 eV.", "At a charge of 0, it has 3 S at 2.33 Å and 3 Se at 2.45 Å, where Mo had 3 S at 2.41 Å and 3 Se at 2.52 Å. At a charge of −1, with one unpaired electron and 55% of the atoms' spin on one Cr, it has 3 S at 2.31 to 2.36 Å and 3 Se at 2.44 to 2.49 Å, where Mo had 3 S at 2.41 Å and 3 Se at 2.52 Å. At a charge of −2, with two unpaired electrons and 59% of the atoms' spin on one Cr, it has 3 S at 2.33 to 2.36 Å and 3 Se at 2.47 Å, where Mo had 3 S at 2.41 Å and 3 Se at 2.52 Å.", "Where Cr has a partly filled d or f shell, its levels are less sure, since its structures and spins are r²SCAN's, and a hybrid too can misplace such a shell. At a charge of −1 the host's own atoms have taken moments in the hybrid, which the runs without spin lack. That can make it far too stable, so these levels and energies can't be trusted. That near the conduction-band bottom, and at so high a charge, (−1/−2) may not lie in the gap at all, given the error of the correction for the cell's size.", "The remaining notes are on the crystal's structure and ground state.", "At its size, the gap in r²SCAN+rVV10 is typically 20 to 40% too narrow, by our tests, and can be under half the real one."]}, "run_times": {"this_property": ["Our DFT code, r²SCAN single point, 2 runs (3 atoms): 3 s (196 k-points) and 4 s (722 k-points) on 4 vCPUs (AMD EPYC).", "Our DFT code, r²SCAN single point with band energies, 3 runs (3 atoms): from 4 s (196 k-points, bands at 37 k-points) to 6 s (432 k-points, bands at 4 k-points) on 4 vCPUs (AMD EPYC), summing to 16 s.", "Our DFT code, HSE06 single point with band energies (3 atoms, 432 k-points, bands at 3 k-points): 39 s on 16 vCPUs (AMD EPYC).", "Our DFT code, r²SCAN DFPT Γ-point phonons, permittivity and Born charges with their ground state (3 atoms, 338 k-points, further k-points of its own for the field's response): 28 s on 4 vCPUs (AMD EPYC).", "pydefect, finite-size charge corrections, 35 runs: 2 to 3 s each on 4 vCPUs, summing to 83 s.", "Its runs, timed or not, include those on the perfect crystal, and the semilocal search for the defect's structures."]}}